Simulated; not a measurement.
{"formula": "YZn3As3", "space_group": "P6_3/mmc", "property": "relaxed structure and formation energy", "method": {"name": "r²SCAN", "program": "dft", "known_error": "On compounds other than oxides and halides in our tests, it missed measured formation enthalpies by 0.06 eV per atom and volumes by 1.6% on average. Its competing phases and elements may have used any of our builds. Put on one zero, their energies agreed within 0.13 meV per atom in nine of ten, but about one magnetic run in fifty ended in another state."}, "notes": ["The hull is built from a list of measured and predicted phases of these elements, in the same method. Most of those were relaxed by a learned potential and then loosely by DFT, which in a few left the potential's cell as it was.", "In our tests the cohesive energies of 22 transition metals missed by 0.4 eV per atom on average, and a compound carries its elements' errors in proportion.", "A label such as Zn1 counts that element's sites, in the structure's order.", "The formation energy is relative to hcp Y (ferromagnetic in r²SCAN, unlike the real metal; the moments lower that metal by about 40 meV per Y atom), hcp Zn and black As (not its usual form)."], "caution": "Some of these results are doubtful; see the notes after them.", "structure": {"cell": {"a": 4.11, "c": 20.412}, "sites": [["Y", "2a", 0, 0, 0], ["Zn", "2c", "1/3", "2/3", 0.25], ["Zn", "4f", "1/3", "2/3", 0.6283], ["As", "2d", "1/3", "2/3", 0.75], ["As", "4f", "1/3", "2/3", 0.0841]], "relaxed_in": "r²SCAN", "before_relaxation": {"source": "a calculated one, made by putting other elements into a structure from the Materials Project or the Crystallography Open Database and relaxing it with the learned potential PET-OMat", "space_group": "P6_3/mmc", "cell": {"a": 4.158, "c": 20.533}, "sites": [["Y", "2a", 0, 0, 0], ["Zn", "2c", "1/3", "2/3", 0.25], ["Zn", "4f", "1/3", "2/3", 0.6269], ["As", "2d", "1/3", "2/3", 0.75], ["As", "4f", "1/3", "2/3", 0.083]]}}, "values": {"formation_energy_eV_per_atom": -0.679, "energy_above_hull_meV_per_atom": 0, "cohesive_energy_eV_per_atom": 3.13, "band_gap_eV": 0.41, "gap_is_direct": false, "least_direct_gap_eV": 0.98, "density_g_per_cm3": 5.67, "volume_Å3_per_atom": 21.33, "magnetic_order": "none", "dimensions_of_bonding": 3, "is_polar": false, "nearest_neighbours_Å": {"Zn–As": 2.37, "Y–As": 2.93}, "neighbours": {"Y": "6 As at 2.93 Å [YAs₆ octahedron]", "Zn1": "3 As at 2.37 Å [ZnAs₃ trigonal plane]", "Zn2": "4 As (1 at 2.48 and 3 at 2.54 Å) [ZnAs₄ tetrahedron]", "As1": "5 Zn (3 at 2.37 and 2 at 2.48 Å)", "As2": "3 Zn at 2.54 Å and 3 Y at 2.93 Å"}, "shortest_distances_of_other_pairs_Å": {"Zn–Zn": 3.43, "Y–Zn": 3.53}, "lowest_mixture_of_other_formulas": [{"formula": "Zn3As2", "space_group": "I4_1/acd", "share_of_atoms": 0.714, "formation_energy_eV_per_atom": -0.221, "structure_is_from": "the Materials Project"}, {"formula": "YAs", "space_group": "Fm-3m", "share_of_atoms": 0.286, "formation_energy_eV_per_atom": -1.816, "structure_is_from": "the Materials Project"}], "energy_above_that_mixture_meV_per_atom": -3}, "notes_on_the_results": {"notes": ["A learned potential took the relaxation's first steps, and DFT finished it. Its relaxation looked for no distortion of lower symmetry, except any that an order of spins or orbitals brings. A separate calculation of its harmonic phonons, in the same method, gave an imaginary mode. That may mean that the crystal would distort at 0 K. These values are for the structure as given.", "With a gap as narrow as this crystal's, r²SCAN can put the wrong valley lowest, as it does in Ge.", "Through its 6 As, Y shares edges with 6 Y and 6 Zn, and corners with 6 Zn. Through its 3 As, Zn1 shares corners with 12 Zn (Zn–As–Zn 90 to 120°). Through its 4 As, Zn2 shares edges with 3 Y, and corners with 3 Y and 10 Zn (Zn–As–Zn 90 to 180°).", "Only estimates put some other structures of this formula higher, so one may still be lower. They rest partly on a stored DFT result in the DFT code's r²SCAN+rVV10, shifted by a fit to the scale of the DFT code's r²SCAN, and partly on a structure that a learned potential relaxed, and DFT didn't. The nearest are in space groups Ama2 and Pnma, and are estimated to lie about 5 and 60 meV per atom higher.", "The relaxed crystal is itself among the listed phases, one built by analogy with a form of YZn₃P₃.", "No moments survive from a start with parallel spins.", "The band gap is indirect, from Γ to M. The least direct gap lies at Γ.", "In r²SCAN, a gap as narrow as this crystal's is often half the real one, or less."]}, "run_times": {"relaxation_and_ground_state": ["The learned potential PET-MAD, first guess at the structure, which DFT may not use (14 atoms): 17 s on 4 vCPUs (Intel Xeon).", "r²SCAN single point, 3 runs (14 atoms): from 17 s (162 k-points) to 22 s (72 k-points, spin-polarised) on 4 vCPUs (AMD EPYC), summing to 58 s.", "r²SCAN relaxation (14 atoms, 98 k-points, 5 steps): 23 s on 4 vCPUs (AMD EPYC).", "r²SCAN single point with band energies (14 atoms, 128 k-points, bands at 67 k-points): 11 s on 16 vCPUs (AMD EPYC).", "r²SCAN single point with band energies (14 atoms, 128 k-points, bands at 18 k-points): 20 s on 4 vCPUs (AMD EPYC).", "Together these used 11 vCPU-minutes."]}}